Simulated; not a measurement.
{"reaction": "[Fe(H₂O)₆]³⁺ + C₄H₄O₄²⁻ ⇌ [Fe(C₄H₅O₄)(OH)(H₂O)₄]⁺ + H₂O", "what": "Binding of C₄H₄O₄²⁻, to give Fe(III) with 1 × succinate, at a net charge of +1", "ligand": {"name": "succinate", "as_a_neutral_molecule": "C₄H₆O₄", "SMILES_without_its_movable_protons,_and_with_its_donors_numbered": "[O-:1]C(=[O:2])CCC([O-:3])=[O:4]"}, "about": "An equilibrium in water at 25 °C and infinite dilution, of the sort that decides what wet etches, cleans and polishes dissolve and keep in solution. A complex here has one central atom, and is given in its lowest form found, with whatever number of bound waters that has. Ions and ligands are crossed to fill series, so many of these species would really precipitate, polymerise or react further, or form too slowly to be seen, and none of that is considered.", "series": ["Binding of C₄H₄O₄²⁻, to give M(III) with 1 × succinate, at a net charge of +1", "Binding of L, with a charge of −2, to give Fe(III) with 1 × L, at a net charge of +1", "Binding of C₄H₄O₄²⁻, to give Fe(III) with n × succinate, at a net charge of +3 − 2n"], "method": {"solvent": "There are two models of the water, both inside a continuum. The fuller one gives each solute 12 explicit outer waters, beyond any that are bound to its centre. The other has no outer waters. The continuum has no hydrogen bonds, and hydrates small or highly charged ions too weakly, so without outer waters a reaction that neutralises charge is often too favourable by many powers of ten.", "structures": "The learned potential OrbMol-v2, with a cheap continuum and corrections from DFT, searched the number of bound waters, the donors, the protons' places, the shape and the conformation. The lowest forms were then relaxed in B3LYP-D4 by PySCF, in C-PCM water with SMD's radii, with def2-SVP on H to F, def2-TZVP on heavier atoms (less the main groups' f functions), and diffuse functions on N, chalcogens and halogens. They were ranked by their free energy in ωB97M-V, the main method, less 8 kJ/mol for each bound water, which is our estimate of its gain from outer waters. The lowest was given outer waters, as were any close second and any likely form with one or two more bound waters, which may last only among outer ones. The lowest of those was then taken, by that method and the potential's vibrations, or by DFT's own where those were in doubt. It's used in every method. The model with no outer waters uses the form from which that cluster was begun, which needn't be its own lowest. Except under its clusters, a species is described below as it is with no outer waters.", "outer_waters": "The learned potential searched about 250 arrangements of the outer waters on that form, and B3LYP-D4 relaxed the whole of the likeliest cluster in which the solute keeps its protons and ligands. Its vibrations are from one-sided differences of DFT's forces, less the potential's estimate of their anharmonic error. A solute X has the chemical potential of X(H₂O)₁₂, less that of (H₂O)₁₂ at a twelfth of the liquid's concentration. One minimum so stands for the liquid's many arrangements. Bound waters may come off as it relaxes, which leaves more than 12 outer ones, and those further ones are subtracted at water's own chemical potential. The solute's conformation isn't searched again among the waters, so it may keep an inner hydrogen bond that they would really open. A free ligand, or an ion with only water's ligands, usually has the mean of two or three independent searches. Any CCSD(T) value with outer waters is ωB97M-V's, plus what CCSD(T) changes in the reaction without them, in which each proton is for this counted as H₃O⁺ less H₂O. There is none if a species has another form among the waters.", "free_energies": "All methods share the terms for nuclear motion: a rigid rotor with B3LYP-D4's unscaled harmonic vibrations, from differences of its forces, with Grimme's free-rotor entropy for modes under about 100 cm⁻¹. Small imaginary wavenumbers, which waters' nearly free turns often give, count as real. The terms include the spin's multiplicity and the symmetry number, which for a complex and its clusters is that of its donors on the nearest ideal polyhedron, halved if it's chiral and its ligand isn't. A linear complex has the whole molecule's, if that is larger. Other forms, conformers and orbital degeneracy aren't counted. Solutes are at 1 mol/L, and water is the pure liquid.", "stand_ins": "So it searched again, with a closed-shell element standing in for the centre, for the forms of [Fe(C₄H₅O₄)(OH)(H₂O)₄]⁺. DFT relaxed both results with the real element, and the second was taken if it was clearly lower or a new form.", "energies": "Final energies are single points by PySCF, in the def2-TZVPD basis with density fitting, in SMD's continuum of water at 25 °C, with SMD18's radii for Br and I and at least 2 Å for each metal. Elements past Kr have def2's scalar-relativistic core potentials, and there is no other relativity, no spin–orbit coupling and no counterpoise correction. The second continuum is C-PCM, with 1.2 times the van der Waals radii (1.32 Å for H, and at least 2.4 Å for metals) and no surface tensions. The values in a vacuum are on the same structures. There most ions with two or more negative charges don't bind their last electrons, which only the basis holds in. Open shells are unrestricted. Several fillings of the centre's open shell were tried where its levels lie close.", "water": "With outer waters, a water molecule's chemical potential is the step from (H₂O)₁₂ to (H₂O)₁₃, by the means of about 16 searches of each. Without them, it's that of one molecule in the continuum, at 55.34 mol/L.", "properties": "Charges, spins and Wiberg's bond orders are of ωB97M-V's orbitals in SMD, in intrinsic atomic orbitals that are built on the free atoms' Hartree–Fock orbitals. The frontier levels are that calculation's too, where the lowest empty one is often a diffuse state, and the dipole is about the centre of mass.", "tests": "Of 464 species that were searched again with twice the starts, 13 came out over 14 kJ/mol lower with outer waters, which is 2.5 powers of ten in a constant, and 13 as much higher. The largest fall was 25 kJ/mol. Of 925 searches of outer waters on ions that had several, 1 ended over 25 kJ/mol above their middle one, or the lower of two. Such a stray is left out, but wouldn't be noticed in a complex with a ligand, which nearly always has only one. In 189 reactions with no outer waters, ωB97M-V/def2-QZVPPD was 2.9 kJ/mol from the main method on average (4.2% of their free energies' mean size). In 189 reactions with no outer waters, ωB97M-V by Psi4 was 0.9 kJ/mol from the main method on average (1.3% of their free energies' mean size).", "runs": "The runs below include those on rival forms, whose warnings needn't apply to the forms that are used."}, "results": [{"model": "with 12 outer waters", "equation": "[Fe(H₂O)₆]³⁺ + C₄H₄O₄²⁻ ⇌ [Fe(C₄H₅O₄)(OH)(H₂O)₄]⁺ + H₂O", "known_error": "Against 553 binding constants that were measured, or follow from measured constants, ωB97M-V's values with 12 outer waters were 2.5 powers of ten off on average (50% of their mean size), with a mean error of +1.8. The other methods' average misses were: PBE0-D3(BJ) 3.3, r²SCAN-D4 2.9, CCSD(T) 2.5 (on 131). Between like-charged cases that differ only in the ion or the ligand, the 2741 changes were off by 67% of their measured mean size, and 92% of the 1754 of a power of ten or more had the right sign. Within one oxidation state, the 2708 changes were off by 67% of their measured mean size, and 92% of the 1736 of a power of ten or more had the right sign. The check of ωB97M-V, whose marks were 2 powers of ten, 50% and 85%, was missed. For the 172 with a ligand that we class, like this one, as binding by two donors, the mean error was +2.3, with a standard deviation of 1.8. For the 22 with this case's charges, the mean error was +1.6, with a standard deviation of 1.7. For the 19 with this ion, the mean error was +2.4, with a standard deviation of 4.2. For the 3 with this ligand, the mean error was +3.5.", "scatter": "Independent searches of one solute's outer waters scatter by about 6 kJ/mol, which here is a standard deviation of about 1.3 in the value.", "log₁₀ K of binding": {"ωB97M-V": 5.4, "PBE0-D3(BJ)": 6.5, "r²SCAN-D4": 6.0}, "agreement": "The 3 methods agree in sign, and span 1.1, or 20% of ωB97M-V's value. They share the structures and the model of the water, whose errors aren't in that spread."}, {"model": "with no outer waters", "equation": "[Fe(H₂O)₆]³⁺ + C₄H₄O₄²⁻ ⇌ [Fe(C₄H₅O₄)(OH)(H₂O)₄]⁺ + H₂O", "known_error": "Against 553 binding constants that were measured, or follow from measured constants, ωB97M-V's values with no outer waters were 9.3 powers of ten off on average (185% of their mean size), with a mean error of +9.3. The other methods' average misses were: PBE0-D3(BJ) 10.0, r²SCAN-D4 10.1, LC-ωPBE-D3(BJ) 10.4, CCSD(T) 9.1 (on 188). Between like-charged cases that differ only in the ion or the ligand, the 2741 changes were off by 121% of their measured mean size, and 93% of the 1754 of a power of ten or more had the right sign. Within one oxidation state, the 2708 changes were off by 120% of their measured mean size, and 93% of the 1736 of a power of ten or more had the right sign. The check of ωB97M-V, whose marks were 2 powers of ten, 50% and 85%, was missed. For the 172 with a ligand that we class, like this one, as binding by two donors, the mean error was +9.8, with a standard deviation of 4.6. For the 22 with this case's charges, the mean error was +14.4, with a standard deviation of 6.3. For the 19 with this ion, the mean error was +18.2, with a standard deviation of 9.7. For the 3 with this ligand, the mean error was +10.1.", "log₁₀ K of binding": {"ωB97M-V": 27.3, "PBE0-D3(BJ)": 28.1, "r²SCAN-D4": 30.2, "LC-ωPBE-D3(BJ)": 27.6}, "agreement": "The 4 methods agree in sign, and span 2.9, or 11% of ωB97M-V's value. They share the structures and the model of the water, whose errors aren't in that spread.", "in_another_continuum": {"ωB97M-V in C-PCM": 44.0}}], "free_energy's_parts_kJ_per_mol": {"ωB97M-V energy in a vacuum": -2624.6, "ωB97M-V SMD solvation": 2444.4, "B3LYP-D4 nuclear motion, with spin and symmetry": 24.6, "total with no outer waters": -155.6, "ωB97M-V change to the model with outer waters": 124.5, "total with 12 outer waters": -31.1}, "species": [{"species": "[Fe(H₂O)₆]³⁺", "spin": "sextet", "spins_tried": ["sextet"], "ωB97M-V_⟨S²⟩": 8.754, "coordination_number": 6, "shape": "octahedral", "bonds_to_the_centre": [{"donor": "H₂O", "B3LYP-D4_lengths_Å": [2.031, 2.032, 2.033, 2.034, 2.035, 2.036], "ωB97M-V_bond_orders": [0.27, 0.26, 0.27, 0.27, 0.27, 0.27]}], "ωB97M-V_charges_e": {"Fe": 2.03, "H₂O, on average": 0.16}, "ωB97M-V_spin_on_the_centre": 4.42, "most_positive_proton": {"on": "O", "ωB97M-V_charge_e": 0.46, "B3LYP-D4_bond_length_Å": 0.974}, "ωB97M-V_levels_eV": {"highest filled": -12.939, "lowest empty": -2.692}, "ωB97M-V_dipole_D": 3.85, "ωB97M-V_SMD_solvation_energy_kJ_per_mol": -1959.8, "B3LYP-D4_zero_point_energy_kJ_per_mol": 389.2, "symmetry_number": 24, "searched": {"relaxations by the learned potential": 264, "constitutions ranked by DFT": 7, "forms that DFT began to relax": 4}, "its_clusters_with_outer_waters": [{"hydrogen_bonds_given_to_the_outer_waters": 12, "hydrogen_bonds_taken_from_them": 2, "ωB97M-V_charge_on_them_e": 1.03, "B3LYP-D4_bonds_to_the_centre_Å": {"H₂O": [2.023, 2.024, 2.038, 2.044, 2.055, 2.057]}, "ωB97M-V_chemical_potential_less_that_with_no_outer_waters_kJ_per_mol": -102.1}, {"hydrogen_bonds_given_to_the_outer_waters": 12, "hydrogen_bonds_taken_from_them": 1, "ωB97M-V_charge_on_them_e": 1.04, "B3LYP-D4_bonds_to_the_centre_Å": {"H₂O": [2.01, 2.022, 2.025, 2.03, 2.066, 2.083]}, "ωB97M-V_chemical_potential_less_that_with_no_outer_waters_kJ_per_mol": -101.3}, {"hydrogen_bonds_given_to_the_outer_waters": 12, "hydrogen_bonds_taken_from_them": 1, "ωB97M-V_charge_on_them_e": 1.06, "B3LYP-D4_bonds_to_the_centre_Å": {"H₂O": [2.021, 2.022, 2.025, 2.046, 2.066, 2.074]}, "ωB97M-V_chemical_potential_less_that_with_no_outer_waters_kJ_per_mol": -102.6}]}, {"species": "C₄H₄O₄²⁻", "spin": "singlet", "ωB97M-V_most_negative_donor's_charge_e": -0.8, "ωB97M-V_levels_eV": {"highest filled": -9.354, "lowest empty": 1.169}, "ωB97M-V_dipole_D": 8.32, "ωB97M-V_SMD_solvation_energy_kJ_per_mol": -891.3, "B3LYP-D4_zero_point_energy_kJ_per_mol": 209.6, "symmetry_number": 2, "searched": {"relaxations by the learned potential": 176, "constitutions ranked by DFT": 1, "forms that DFT began to relax": 3}, "its_clusters_with_outer_waters": [{"hydrogen_bonds_given_to_the_outer_waters": 0, "hydrogen_bonds_taken_from_them": 10, "ωB97M-V_charge_on_them_e": -0.64, "ωB97M-V_chemical_potential_less_that_with_no_outer_waters_kJ_per_mol": -41.9}, {"hydrogen_bonds_given_to_the_outer_waters": 0, "hydrogen_bonds_taken_from_them": 11, "ωB97M-V_charge_on_them_e": -0.68, "ωB97M-V_chemical_potential_less_that_with_no_outer_waters_kJ_per_mol": -43.7}, {"hydrogen_bonds_given_to_the_outer_waters": 0, "hydrogen_bonds_taken_from_them": 8, "ωB97M-V_charge_on_them_e": -0.6, "ωB97M-V_chemical_potential_less_that_with_no_outer_waters_kJ_per_mol": -40.7}]}, {"species": "[Fe(C₄H₅O₄)(OH)(H₂O)₄]⁺", "spin": "sextet", "spins_tried": ["sextet"], "ωB97M-V_⟨S²⟩": 8.757, "coordination_number": 6, "shape": "octahedral", "opposite_each_other": ["H₂O and H₂O", "H₂O and OH", "H₂O and carboxyl O of C₄H₅O₄"], "bonds_to_the_centre": [{"donor": "carboxyl O of C₄H₅O₄", "B3LYP-D4_lengths_Å": [1.965], "ωB97M-V_bond_orders": [0.35]}, {"donor": "OH", "B3LYP-D4_lengths_Å": [1.846], "ωB97M-V_bond_orders": [0.66]}, {"donor": "H₂O", "B3LYP-D4_lengths_Å": [2.11, 2.129, 2.139, 2.17], "ωB97M-V_bond_orders": [0.22, 0.2, 0.18, 0.16]}], "ωB97M-V_charges_e": {"Fe": 1.89, "C₄H₅O₄": -0.62, "H₂O, on average": 0.08, "OH": -0.58}, "ωB97M-V_spin_on_the_centre": 4.3, "the_ligands'_movable_protons_are_on": {"carboxyl O": 1}, "most_positive_proton": {"on": "O", "ωB97M-V_charge_e": 0.443, "B3LYP-D4_bond_length_Å": 0.972}, "ωB97M-V_levels_eV": {"highest filled": -10.57, "lowest empty": -1.141}, "ωB97M-V_dipole_D": 14.71, "ωB97M-V_SMD_solvation_energy_kJ_per_mol": -376.0, "B3LYP-D4_zero_point_energy_kJ_per_mol": 544.6, "symmetry_number": 1, "searched": {"relaxations by the learned potential": 660, "constitutions ranked by DFT": 94, "forms that DFT began to relax": 18}, "other_forms": [{"form": "[Fe(C₄H₅O₄)(OH)(H₂O)₃]⁺", "spin": "sextet", "shape": "octahedral", "donors": {"carboxyl O of C₄H₅O₄": 2, "OH": 1, "H₂O": 3}, "the_ligands'_movable_protons_are_on": {"carboxyl O": 1}, "free_energy_above_it_with_no_outer_waters_kJ_per_mol": {"ωB97M-V": 3.8, "PBE0-D3(BJ)": 5.7, "r²SCAN-D4": 8.5, "LC-ωPBE-D3(BJ)": 1.1}}, {"form": "[Fe(C₄H₄O₄)(H₂O)₄]⁺", "spin": "sextet", "shape": "octahedral", "donors": {"carboxyl O of C₄H₄O₄": 2, "H₂O": 4}, "free_energy_above_it_with_no_outer_waters_kJ_per_mol": {"ωB97M-V": 10.6, "PBE0-D3(BJ)": 11.5, "r²SCAN-D4": 11.1, "LC-ωPBE-D3(BJ)": 12.3}}], "B3LYP-D4_harmonic_wavenumbers_cm⁻¹": "31 43 60 74 93 114 119 128 134 145 145 163 181 193 203 219 230 234 238 255 272 286 309 342 353 364 396 421 425 452 507 557 563 572 596 602 611 622 647 663 682 688 785 841 875 948 985 1005 1071 1164 1199 1242 1299 1345 1377 1391 1409 1425 1567 1571 1581 1597 1617 1722 3060 3066 3068 3111 3123 3508 3692 3739 3741 3782 3788 3792 3815 3817", "B3LYP-D4_atoms_Å": "Fe 0.000 0.000 0.000; O 1.410 3.699 0.045; C 0.296 4.185 -0.091; O -0.117 4.691 -1.251; C -0.739 4.295 0.997; C -0.356 3.579 2.284; C -0.092 2.096 2.126; O -0.598 1.527 1.082; O 0.572 1.480 2.981; H -1.693 3.927 0.590; H -0.889 5.371 1.190; H 0.533 4.028 2.750; H -1.177 3.682 3.014; O 1.063 -1.553 -1.017; O -0.376 1.051 -1.813; O 0.805 -0.828 1.766; O -1.594 -0.928 -0.076; O 1.911 0.989 -0.281; H 0.592 4.611 -1.918; H 0.507 -2.203 -1.479; H 1.735 -1.267 -1.659; H 0.391 1.246 -2.377; H -1.045 0.651 -2.393; H 1.713 -1.164 1.689; H 0.829 -0.049 2.402; H -1.734 -1.615 -0.746; H 1.837 1.962 -0.157; H 2.596 0.692 0.339", "its_clusters_with_outer_waters": [{"hydrogen_bonds_given_to_the_outer_waters": 8, "hydrogen_bonds_taken_from_them": 5, "ωB97M-V_charge_on_them_e": 0.4, "B3LYP-D4_bonds_to_the_centre_Å": {"carboxyl O of C₄H₅O₄": [2.019], "OH": [1.892], "H₂O": [2.067, 2.071, 2.102, 2.163]}, "ωB97M-V_chemical_potential_less_that_with_no_outer_waters_kJ_per_mol": -28.6}], "the_first_cluster's_B3LYP-D4_atoms_Å": "Fe 0.000 0.000 0.000; O 1.684 3.533 -0.648; C 0.548 3.986 -0.753; O -0.062 4.100 -1.920; C -0.266 4.491 0.413; C 0.165 3.909 1.753; C 0.108 2.396 1.824; O -0.439 1.781 0.843; O 0.595 1.804 2.817; H -1.328 4.300 0.208; H -0.145 5.587 0.427; H 1.192 4.205 2.012; H -0.478 4.303 2.557; O 0.849 -1.720 -0.860; O -0.355 0.843 -1.853; O 0.547 -0.673 1.880; O -1.736 -0.751 0.057; O 1.991 0.777 -0.328; H 0.512 3.746 -2.687; H 0.153 -2.354 -1.163; H 1.488 -1.525 -1.601; H 0.182 0.642 -2.663; H -1.319 0.822 -2.097; H 1.373 -1.203 2.049; H 0.617 0.158 2.430; H -2.377 -0.304 -0.528; H 1.964 1.747 -0.478; H 2.665 0.626 0.406; O 1.198 0.466 -4.015; H 1.892 -0.126 -3.641; H 0.839 0.013 -4.793; O 4.371 -3.099 -1.682; H 5.217 -2.923 -1.243; H 3.779 -3.439 -0.972; O -3.006 0.896 -2.066; H -3.451 0.565 -2.860; H -3.079 1.885 -2.104; O 0.201 -5.277 0.259; H -0.410 -4.590 -0.091; H -0.159 -5.514 1.127; O -1.352 -3.251 -0.912; H -1.682 -2.401 -0.515; H -1.929 -3.439 -1.668; O 3.239 2.287 3.404; H 3.431 2.045 4.323; H 2.261 2.202 3.315; O 2.862 -0.942 -2.414; H 3.514 -1.653 -2.188; H 2.928 -0.257 -1.719; O -2.905 3.618 -2.066; H -3.244 4.052 -2.864; H -1.948 3.823 -2.053; O 2.464 -3.673 0.273; H 1.787 -4.389 0.337; H 1.935 -2.924 -0.082; O 3.828 0.359 1.514; H 3.577 -0.508 1.902; H 3.681 1.019 2.232; O 1.288 3.225 -3.957; H 1.326 2.239 -4.000; H 2.213 3.517 -3.941; O 2.793 -2.065 2.401; H 2.842 -2.478 3.276; H 2.754 -2.802 1.737"}], "run_times": ["a search by a learned potential (OrbMol-v2, with a cheap continuum), with single points by B3LYP-D4 in C-PCM water in PySCF, 3 runs (3 to 22 atoms): 18 to 140 s each on 8 vCPUs (AMD EPYC, Intel Xeon).", "relaxation of the likeliest forms by B3LYP-D4 in C-PCM water, in PySCF (22 atoms): 554 s on 8 vCPUs (AMD EPYC).", "a search by a learned potential (OrbMol-v2, with a cheap continuum), with single points and forces by B3LYP-D4 in C-PCM water in PySCF (22 atoms): 166 s on 8 vCPUs (AMD EPYC).", "relaxation of the likeliest forms by B3LYP-D4 in C-PCM water, in PySCF, 2 runs (3 to 12 atoms): 17 to 123 s each on 4 vCPUs (AMD EPYC).", "vibrations by B3LYP-D4 in C-PCM water, in PySCF, 2 runs (3 to 12 atoms): 5 to 228 s each on 4 vCPUs (AMD EPYC, Intel Xeon).", "def2-TZVPD single points in PySCF, in four functionals in SMD water, and in ωB97M-V also in C-PCM and a vacuum, 6 runs (3 to 22 atoms): 11 to 854 s each on 4 vCPUs (AMD EPYC).", "vibrations by B3LYP-D4 in C-PCM water, in PySCF, 3 runs (19 to 25 atoms): 302 to 1,449 s each on 16 vCPUs (AMD EPYC, Intel Xeon).", "a search of outer waters by a learned potential (OrbMol-v2, with a cheap continuum), 7 runs (48 to 64 atoms): 894 to 1,682 s each on 32 vCPUs (AMD EPYC, Intel Xeon).", "relaxation with outer waters by B3LYP-D4 in C-PCM water, in PySCF, 6 runs (48 to 55 atoms): 510 to 1,517 s each on 16 vCPUs (AMD EPYC, Intel Xeon).", "vibrations with outer waters by B3LYP-D4 in C-PCM water, in PySCF, 21 runs (48 to 64 atoms): 997 to 4,265 s each on 32 vCPUs (AMD EPYC, Intel Xeon).", "def2-TZVPD single points in PySCF, in three functionals in SMD water, 6 runs (48 to 55 atoms): 752 to 1,897 s each on 16 vCPUs (AMD EPYC).", "a search by a learned potential (OrbMol-v2, with a cheap continuum), with single points and forces by B3LYP-D4 in C-PCM water in PySCF, 2 runs (28 to 31 atoms): 1,126 to 1,451 s each on 16 vCPUs (AMD EPYC, Intel Xeon).", "relaxation of the likeliest forms by B3LYP-D4 in C-PCM water, in PySCF, 3 runs (25 to 28 atoms): 216 to 2,182 s each on 16 vCPUs (AMD EPYC, Intel Xeon).", "a search by a learned potential (OrbMol-v2, with a cheap continuum and a closed-shell stand-in for the centre), with single points and forces by B3LYP-D4 in C-PCM water in PySCF (28 atoms): 804 s on 16 vCPUs (AMD EPYC).", "def2-TZVPD single points in PySCF, in four functionals in SMD water, and in ωB97M-V also in C-PCM and a vacuum, 5 runs (25 to 28 atoms): 747 to 1,365 s each on 8 vCPUs (AMD EPYC, Intel Xeon).", "vibrations by B3LYP-D4 in C-PCM water, in PySCF (28 atoms): 801 s on 32 vCPUs (AMD EPYC).", "relaxation with outer waters by B3LYP-D4 in C-PCM water, in PySCF (64 atoms): 1,619 s on 32 vCPUs (AMD EPYC).", "def2-TZVPD single points in PySCF, in three functionals in SMD water (64 atoms): 2,306 s on 32 vCPUs (AMD EPYC)."]}